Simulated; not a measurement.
{"formula": "HfZrPd4In2", "space_group": "P-6m2", "property": "plasma frequency and Fermi velocity", "method": {"name": "r²SCAN", "program": "The DFT code and BoltzTraP2 26.3.1", "known_error": "In our tests on 28 metals, its plasma frequencies missed the measured ones by 13% in the median and were mostly too high, most of all in the magnets Fe and FeSn, at 1.7 and 2.6 times the measured."}, "notes": ["BoltzTraP2 interpolated the bands from 135 irreducible k-points. The sums over the Fermi surface are at 300 K, without spin–orbit coupling. The plasma frequency is Drude's, unscreened. All electrons are taken to have one mean free path λ, which isn't calculated. Correlations that make electrons heavier are left out."], "values": {"plasma_frequency_eV": 4.57, "rms_fermi_velocity_1e5_m_per_s": 5.03, "resistivity_times_mean_free_path_1e-16_ohm_m2": 12.6, "lowest_plasma_frequency_eV": 3.99, "highest_plasma_frequency_eV": 4.83, "resistivity_times_mean_free_path_along_best_axis_1e-16_ohm_m2": 11.6, "resistivity_times_mean_free_path_along_worst_axis_1e-16_ohm_m2": 15.2}, "structure": {"cell": {"a": 4.483, "c": 8.48}, "sites": [["Hf", "1a", 0, 0, 0], ["Zr", "1d", "1/3", "2/3", 0.5], ["Pd", "2g", 0, 0, 0.3377], ["Pd", "2h", "1/3", "2/3", 0.16], ["In", "2i", "2/3", "1/3", 0.25]], "relaxed_in": "r²SCAN", "starting_structure": "a calculated one from the Open Quantum Materials Database"}, "ground_state": {"method": "r²SCAN", "program": "dft", "energy_above_hull_meV_per_atom": 65, "magnetic_order": "none"}, "notes_on_the_results": {"notes": ["The plasma frequency is 4.83 eV in the ab plane and 3.99 along c, with a root mean square of 4.57. On their own k-mesh, these sums have 0.58 states per eV and atom at the Fermi level.", "The resistivity times λ is 11.6 × 10⁻¹⁶ Ω m² in the ab plane and 15.2 along c, with a harmonic mean of 12.6."]}, "run_times": {"this_property": ["r²SCAN single point with band energies, 2 runs (8 atoms, 405 k-points): 42 s (bands at 64 k-points) and 59 s (bands at 135 k-points) on 4 vCPUs (Intel Xeon).", "r²SCAN single point with band energies (8 atoms, 405 k-points, bands at 320 k-points): 17 s on 16 vCPUs (AMD EPYC).", "BoltzTraP2, band interpolation and Boltzmann transport, 2 runs (8 atoms, 6 bands): 5 s (64 irreducible k-points) and 5 s (135 irreducible k-points) on 4 vCPUs (AMD EPYC).", "Together these used 12 vCPU-minutes."]}}